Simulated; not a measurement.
{"material": "Cmc2₁ WP₂(010) on P4/mbm Nb₃Si₂(100)", "family": "joints between two conductors", "design": {"substrate": "Nb3Si2", "film": "WP2", "fit": 1}, "method": "One abrupt interface between two stoichiometric slabs in vacuum, at 0 K, with the film strained to the substrate. Indices are on the axes of each space group's standard setting. Each crystal was relaxed beforehand in r²SCAN+rVV10 in VASP. The learned potential PET-MAD ranked its faces and endings, and with D3 chose the arrangement, and but for magnetic metals and some other magnets set the film's thinning and inner displacements and each slab's far face, which DFT holds as they are. r²SCAN+rVV10 in our DFT code (PAW, 480 eV, dipole correction) relaxed up to 6 Å on each side of the interface, and the same atoms of each slab alone, for up to three pairs of endings. The values are those of the pair with the highest work of separation less the cost of its two cuts, which is the potential's less what the bare slabs gain in DFT.", "check_against_measurements": {"summary": "The works were compared with published values for 30 pairs. The 6 pairs of solid elements, whose values rest on estimated surface energies, were 0.27 J/m² off (root mean square), but the 24 of a metal on a carbide, nitride or boride, mostly measured as liquid drops and then raised by 28% (the median by which the solid metals' calculated surface energies exceed their liquids' measured surface tensions), were 1.3 J/m² too high on average, and their differences hardly beat predicting none (1.15 against 1.26 J/m²). The work functions of 41 faces, nearly all of elements, were 0.31 eV off, and 0.11 eV too low on average. Works between other compounds, and the distance, are unchecked. About a fifth of the library was added after this comparison: most of its magnets, ordered alloys and semimetals, every crystal of over 24 atoms, and those with Pr, Nd or a noble gas.", "properties": {"work of separation": {"bar": "missed, with an error in a change of 1.18 J/m², against a bar of 0.45 and 1.44 for predicting no change", "least_change_taken_as_resolved": "1.45 J/m²"}, "contact potential": {"bar": "missed, with an error in a change of 0.41 eV, against a bar of 0.30 and 0.82 for predicting no change", "least_change_taken_as_resolved": "0.45 eV"}}}, "warnings": ["Nothing tests how far the two crystals would react in time, or whether this interface could be grown. Other faces, endings or oxygen contents can give very different values."], "caution": "Some of these results are doubtful; see the notes after them.", "substrate": {"formula": "Nb3Si2", "space_group": "P4/mbm", "lattice_lengths_A": [6.72, 6.72, 3.497], "face": "(100)", "cells_in_the_ending": 1, "outer_planes_before_relaxing": "Nb, NbSi at 1.0 Å, NbSi at 2.4 Å", "on_the_relaxed_bare_face": "each element's outermost atom lies at a depth of 0.0 Å for Nb and 0.5 Å for Si", "bare_work_function_eV": 3.4}, "film": {"formula": "WP2", "space_group": "Cmc2_1", "lattice_lengths_A": [3.172, 11.144, 4.972], "face": "(010)", "cells_in_the_ending": 1, "outer_planes_before_relaxing": "P, WP at 1.3 Å", "on_the_relaxed_bare_face": "each element's outermost atom lies at a depth of 0.0 Å for P and 1.4 Å for W", "note": "The lattice lengths are the unstrained crystal's, and the bare levels the strained film's.", "bare_work_function_eV": 5.07}, "fit": "6 cells of WP₂(010) on 4 of Nb₃Si₂(100), with [100] along [01-2], in 94.0 Å² and 188 atoms; the film is strained by +2.7% and −3.2% in the plane and +0.2% along its normal", "values": {"work_of_separation_J_per_m2": 3.08, "shortest_distance_across_A": 2.26, "contact_potential_eV": 1.67}, "standard_errors": {}, "definitions": {"work_of_separation_J_per_m2": "The energy to part the interface into two relaxed slabs, with the film still strained.", "shortest_distance_across_A": "The shortest distance between an atom of the substrate and one of the film.", "contact_potential_eV": "The film's work function less the substrate's, on the bare faces that join."}, "search": ["the learned potential PET-MAD, with D3's dispersion, relaxed 48 placings of 3 pairs of endings, and has a work of separation of 3.26 J/m² for this one", "Nb₃Si₂ ends, before relaxing and in one cell of its face, in Nb, NbSi at 1.0 Å, NbSi at 2.4 Å", "WP₂ ends, before relaxing and in one cell of its face, in P, WP at 1.3 Å"], "other_endings": ["in the same DFT with Nb₃Si₂ ending in NbSi, Nb at 1.2 Å, NbSi at 2.2 Å, which ranks 0.52 J/m² behind: contact potential +0.73 eV and work of separation 2.70 J/m², with a bare work function of 4.35 eV for Nb₃Si₂ and P–Si nearest across (its joined cell's furthest atom, of P, moved 1.85 Å; less sure, for a rearranged joined cell and the start of a reaction or of mixing)", "in the same DFT with Nb₃Si₂ ending in NbSi, NbSi at 1.5 Å, Nb at 2.5 Å, which ranks 1.16 J/m² behind: contact potential +0.64 eV and work of separation 1.94 J/m², with a bare work function of 4.43 eV for Nb₃Si₂ and P–Si nearest across (its joined cell's furthest atom, of P, moved 1.53 Å; less sure, for a rearranged joined cell)"], "bonding": "shortest distance across 2.26 Å (P–Si, the film's atom first); contacts within 1.17 times their covalent radii and 0.7 Å of both atoms' shortest: P–Si 3.2 per nm² at 2.26–2.37 Å, P–Nb 17.0 per nm² at 2.42–3.07 Å, W–Nb 2.1 per nm² at 2.77–2.91 Å", "structure": {"cell_A": [[6.995, 6.72, 0.0], [-6.995, 6.72, 0.0], [0.0, 0.0, 43.2]], "symbols": "Si Nb Nb Si Nb Si Nb Nb Si Nb Si Nb Nb Si Nb Si Nb Nb Si Nb Si Nb Nb Si Nb Si Nb Nb Si Nb Si Nb Nb Si Nb Si Nb Nb Si Nb Si Nb Nb Si Nb Si Nb Nb Si Nb Si Nb Nb Si Nb Si Nb Nb Si Nb Si Nb Nb Si Nb Si Nb Nb Si Nb Si Nb Nb Si Nb Si Nb Nb Si Nb P W P P W P P W P P W P P W P P W P P W P P W P P W P P W P P W P P W P P W P P W P P W P P W P P W P P W P P W P P W P P W P P W P P W P P W P P W P P W P P W P P W P P W P P W P P W P P W P P W P P W P P W P P W P", "substrate_atoms": 80, "positions_from_the_learned_potential_A": [[-3.5, 9.21, 6.88], [-1.75, 11.02, 7.44], [-1.75, 7.9, 8.33], [3.5, 5.9, 8.45], [3.5, 3.36, 9.44], [-3.5, 7.55, 10.25], [5.25, 5.59, 10.61], [-1.75, 8.91, 11.64], [3.5, 4.21, 11.92], [-3.5, 6.72, 12.77], [-3.5, 9.22, 13.63], [-1.75, 11.23, 13.93], [-1.74, 7.86, 14.96], [3.51, 5.9, 15.27], [-3.47, 10.09, 16.05], [-3.48, 7.54, 16.92], [5.26, 5.57, 17.24], [-1.78, 8.97, 18.18], [3.5, 4.18, 18.56], [-3.82, 7.07, 19.46], [0.0, 2.49, 6.88], [1.75, 4.3, 7.44], [-5.25, 7.9, 8.33], [0.0, 5.9, 8.45], [0.0, 3.36, 9.44], [-0.0, 0.83, 10.25], [1.75, 5.59, 10.61], [1.75, 2.19, 11.64], [-0.0, 4.21, 11.92], [0.0, 0.0, 12.77], [-0.0, 2.5, 13.63], [1.75, 4.51, 13.93], [-5.25, 7.83, 14.93], [-0.04, 5.87, 15.29], [-0.02, 3.37, 16.11], [-0.04, 0.83, 17.0], [1.74, 5.52, 17.16], [1.75, 2.27, 18.0], [0.16, 4.15, 18.81], [-6.61, 6.68, 19.64], [0.0, 9.21, 6.88], [1.75, 11.02, 7.44], [1.75, 7.9, 8.33], [0.0, 12.62, 8.45], [0.0, 10.08, 9.44], [-0.0, 7.55, 10.25], [-5.25, 5.59, 10.61], [1.75, 8.91, 11.64], [-0.0, 10.93, 11.92], [-0.0, 6.72, 12.77], [0.0, 9.22, 13.63], [1.75, 11.23, 13.93], [1.74, 7.86, 14.98], [-0.01, 12.59, 15.27], [-0.01, 10.08, 16.15], [-0.0, 7.54, 17.0], [-5.24, 5.56, 17.21], [1.72, 9.02, 18.24], [-0.06, 10.99, 18.75], [0.24, 6.66, 19.59], [3.5, 9.21, 6.88], [-1.75, 4.3, 7.44], [5.25, 7.9, 8.33], [-3.5, 5.9, 8.45], [-3.5, 3.36, 9.44], [3.5, 7.55, 10.25], [-1.75, 5.59, 10.61], [-1.75, 2.19, 11.64], [-3.5, 4.21, 11.92], [3.5, 6.72, 12.77], [3.5, 9.22, 13.63], [-1.75, 4.51, 13.93], [5.24, 7.89, 14.97], [-3.46, 5.85, 15.29], [-3.49, 3.37, 16.15], [3.51, 7.59, 17.01], [-1.73, 5.57, 17.46], [-1.71, 2.32, 18.27], [-3.55, 4.27, 18.7], [3.05, 6.68, 19.44], [0.75, 12.01, 36.32], [-1.29, 11.76, 34.88], [5.52, 7.5, 34.93], [0.29, 12.5, 33.15], [-4.22, 5.61, 32.99], [6.1, 6.85, 31.73], [-4.96, 6.26, 30.66], [-0.14, 12.89, 29.44], [-0.3, 1.88, 29.19], [-5.54, 6.92, 27.63], [1.61, 11.22, 27.38], [0.29, 1.22, 26.16], [0.86, 11.9, 25.11], [-1.31, 11.79, 23.88], [5.58, 7.49, 23.7], [0.32, 12.65, 22.01], [-4.22, 5.6, 21.9], [5.22, 7.5, 20.16], [4.25, 8.65, 36.32], [2.21, 8.4, 34.88], [2.02, 10.86, 34.93], [3.79, 9.14, 33.15], [-0.72, 2.25, 32.99], [2.61, 10.21, 31.73], [-1.47, 2.9, 30.66], [3.36, 9.53, 29.44], [-3.8, 5.24, 29.19], [-2.05, 3.56, 27.63], [5.11, 7.86, 27.38], [-3.21, 4.58, 26.16], [4.36, 8.53, 25.11], [2.17, 8.39, 23.81], [2.07, 10.83, 23.71], [3.78, 9.13, 22.04], [-0.76, 2.19, 21.85], [2.51, 10.15, 20.62], [-3.91, 7.53, 36.32], [-5.95, 7.28, 34.88], [0.86, 3.02, 34.93], [-4.37, 8.02, 33.15], [-1.89, 7.85, 32.99], [1.44, 2.37, 31.73], [-2.63, 8.5, 30.66], [-4.8, 8.41, 29.44], [2.03, 4.12, 29.19], [-3.21, 9.16, 27.63], [-3.05, 6.74, 27.38], [2.62, 3.46, 26.16], [-3.76, 7.4, 25.09], [-5.91, 7.31, 23.86], [0.86, 2.97, 23.65], [-4.27, 8.03, 21.94], [-1.83, 7.89, 21.77], [1.36, 2.34, 20.46], [-0.42, 4.17, 36.32], [-2.45, 3.92, 34.88], [-2.64, 6.38, 34.93], [-0.88, 4.66, 33.15], [1.61, 4.49, 32.99], [-2.06, 5.73, 31.73], [0.87, 5.14, 30.66], [-1.3, 5.05, 29.44], [-1.46, 7.48, 29.19], [0.29, 5.8, 27.63], [0.45, 3.38, 27.38], [-0.88, 6.82, 26.16], [-0.3, 4.05, 25.09], [-2.47, 3.93, 23.86], [-2.62, 6.37, 23.6], [-0.98, 4.58, 21.97], [1.5, 4.47, 21.89], [-1.95, 5.81, 20.43], [-1.58, 9.77, 36.32], [-3.62, 9.52, 34.88], [3.19, 5.26, 34.93], [-2.04, 10.26, 33.15], [0.44, 10.09, 32.99], [3.77, 4.61, 31.73], [-0.3, 10.74, 30.66], [-2.47, 10.65, 29.44], [4.36, 6.36, 29.19], [-0.88, 11.4, 27.63], [-0.72, 8.98, 27.38], [4.95, 5.7, 26.16], [-1.45, 9.63, 25.08], [-3.62, 9.51, 23.85], [3.08, 5.16, 23.7], [-2.03, 10.3, 22.05], [0.42, 10.25, 21.96], [3.59, 4.62, 20.76], [1.92, 6.41, 36.32], [-0.12, 6.16, 34.88], [-0.31, 8.62, 34.93], [1.45, 6.9, 33.15], [3.94, 6.73, 32.99], [0.27, 7.97, 31.73], [3.2, 7.38, 30.66], [1.03, 7.29, 29.44], [0.87, 9.72, 29.19], [2.62, 8.04, 27.63], [2.78, 5.62, 27.38], [1.45, 9.06, 26.16], [1.97, 6.29, 25.11], [-0.17, 6.16, 23.8], [-0.3, 8.58, 23.59], [1.46, 6.91, 21.82], [3.92, 6.72, 22.06], [-0.22, 9.0, 20.06]], "relaxed_positions_A": [[-3.5, 9.21, 6.88], [-1.75, 11.02, 7.44], [-1.75, 7.9, 8.33], [3.5, 5.9, 8.45], [3.5, 3.36, 9.44], [-3.5, 7.55, 10.25], [5.25, 5.59, 10.61], [-1.75, 8.91, 11.64], [3.5, 4.21, 11.92], [-3.5, 6.72, 12.77], [-3.5, 9.22, 13.63], [-1.75, 11.23, 13.93], [-1.74, 7.85, 14.96], [3.51, 5.88, 15.29], [-3.48, 10.08, 16.1], [-3.48, 7.54, 16.94], [5.26, 5.56, 17.26], [-1.77, 8.98, 18.17], [3.51, 4.2, 18.67], [-3.59, 6.8, 19.42], [0.0, 2.49, 6.88], [1.75, 4.3, 7.44], [-5.25, 7.9, 8.33], [0.0, 5.9, 8.45], [0.0, 3.36, 9.44], [-0.0, 0.83, 10.25], [1.75, 5.59, 10.61], [1.75, 2.19, 11.64], [0.0, 4.21, 11.92], [0.0, 0.0, 12.77], [0.0, 2.5, 13.63], [1.75, 4.51, 13.93], [-5.25, 7.85, 14.95], [-0.01, 5.86, 15.27], [0.01, 3.36, 16.14], [-0.0, 0.82, 17.06], [1.74, 5.51, 17.21], [1.78, 2.24, 18.14], [0.04, 4.2, 18.79], [-6.57, 6.73, 19.75], [0.0, 9.21, 6.88], [1.75, 11.02, 7.44], [1.75, 7.9, 8.33], [0.0, 12.62, 8.45], [0.0, 10.08, 9.44], [-0.0, 7.55, 10.25], [-5.25, 5.59, 10.61], [1.75, 8.91, 11.64], [0.0, 10.93, 11.92], [0.0, 6.72, 12.77], [0.0, 9.22, 13.63], [1.75, 11.23, 13.93], [1.74, 7.86, 14.99], [-0.01, 12.58, 15.3], [-0.0, 10.07, 16.19], [-0.0, 7.51, 17.02], [-5.22, 5.55, 17.25], [1.71, 9.01, 18.29], [-0.06, 11.03, 18.83], [0.09, 6.73, 19.63], [3.5, 9.21, 6.88], [-1.75, 4.3, 7.44], [5.25, 7.9, 8.33], [-3.5, 5.9, 8.45], [-3.5, 3.36, 9.44], [3.5, 7.55, 10.25], [-1.75, 5.59, 10.61], [-1.75, 2.19, 11.64], [-3.5, 4.21, 11.92], [3.5, 6.72, 12.77], [3.5, 9.22, 13.63], [-1.75, 4.51, 13.93], [5.25, 7.88, 14.98], [-3.49, 5.84, 15.27], [-3.51, 3.35, 16.18], [3.49, 7.56, 17.06], [-1.73, 5.53, 17.23], [-1.71, 2.27, 18.29], [-3.46, 4.23, 18.74], [2.96, 6.66, 19.56], [0.75, 12.1, 36.49], [-1.29, 11.85, 35.05], [5.52, 7.59, 35.1], [0.28, 12.59, 33.32], [-4.22, 5.69, 33.16], [6.1, 6.94, 31.9], [-4.97, 6.34, 30.83], [-0.14, 12.98, 29.61], [-0.3, 1.96, 29.36], [-5.55, 7.0, 27.8], [1.61, 11.3, 27.55], [0.28, 1.31, 26.33], [0.85, 11.97, 25.27], [-1.33, 11.89, 24.03], [5.55, 7.57, 23.83], [0.33, 12.76, 22.13], [-4.25, 5.69, 22.03], [5.2, 7.53, 20.26], [4.24, 8.74, 36.49], [2.21, 8.49, 35.05], [2.02, 10.95, 35.1], [3.78, 9.23, 33.32], [-0.73, 2.33, 33.16], [2.6, 10.3, 31.9], [-1.47, 2.98, 30.83], [3.35, 9.62, 29.61], [-3.8, 5.32, 29.36], [-2.05, 3.64, 27.8], [5.1, 7.94, 27.55], [-3.21, 4.67, 26.33], [4.34, 8.6, 25.26], [2.15, 8.5, 23.94], [2.07, 10.94, 23.86], [3.78, 9.22, 22.16], [-0.74, 2.21, 21.98], [2.53, 10.21, 20.72], [-3.92, 7.62, 36.49], [-5.95, 7.37, 35.05], [0.85, 3.11, 35.1], [-4.38, 8.11, 33.32], [-1.89, 7.93, 33.16], [1.44, 2.46, 31.9], [-2.64, 8.58, 30.83], [-4.81, 8.5, 29.61], [2.03, 4.2, 29.36], [-3.22, 9.24, 27.8], [-3.06, 6.82, 27.55], [2.61, 3.55, 26.33], [-3.78, 7.48, 25.26], [-5.94, 7.39, 24.03], [0.86, 3.06, 23.81], [-4.26, 8.14, 22.1], [-1.8, 7.98, 21.97], [1.4, 2.41, 20.62], [-0.42, 4.26, 36.49], [-2.46, 4.01, 35.05], [-2.64, 6.47, 35.1], [-0.88, 4.75, 33.32], [1.6, 4.57, 33.16], [-2.06, 5.82, 31.9], [0.86, 5.22, 30.83], [-1.31, 5.14, 29.61], [-1.47, 7.56, 29.36], [0.28, 5.88, 27.8], [0.44, 3.46, 27.55], [-0.88, 6.91, 26.33], [-0.3, 4.13, 25.26], [-2.5, 3.99, 24.05], [-2.64, 6.45, 23.77], [-0.91, 4.58, 22.25], [1.58, 4.59, 22.06], [-1.88, 5.84, 20.84], [-1.59, 9.86, 36.49], [-3.62, 9.61, 35.05], [3.19, 5.35, 35.1], [-2.05, 10.35, 33.32], [0.44, 10.17, 33.16], [3.77, 4.7, 31.9], [-0.3, 10.82, 30.83], [-2.48, 10.74, 29.61], [4.36, 6.44, 29.36], [-0.88, 11.48, 27.8], [-0.72, 9.06, 27.55], [4.95, 5.79, 26.33], [-1.47, 9.72, 25.26], [-3.63, 9.63, 24.04], [3.09, 5.27, 23.88], [-2.0, 10.42, 22.22], [0.43, 10.37, 22.05], [3.62, 4.62, 20.88], [1.91, 6.5, 36.49], [-0.12, 6.25, 35.05], [-0.31, 8.71, 35.1], [1.45, 6.99, 33.32], [3.94, 6.81, 33.16], [0.27, 8.06, 31.9], [3.19, 7.46, 30.83], [1.02, 7.38, 29.61], [0.86, 9.8, 29.36], [2.61, 8.12, 27.8], [2.77, 5.7, 27.55], [1.45, 9.15, 26.33], [1.96, 6.4, 25.28], [-0.17, 6.26, 24.0], [-0.31, 8.71, 23.75], [1.38, 6.99, 21.91], [3.85, 6.8, 22.18], [-0.31, 9.08, 20.16]], "largest_force_eV_per_A": 0.068}, "notes_on_the_results": {"warnings": ["The joined cell has rearranged, moving an atom of P in WP₂ by 1.3 Å, and another search could end elsewhere.", "The crystals have begun to react or mix, and the values include that. These atoms have lost at least half of their shortest bonds to their own crystal, and are bonded to the other: 1 P of WP₂ (from P to Nb) and 1 P of WP₂ (from P to Si)."]}, "run_times": ["structure search with the learned potential PET-MAD and D3 (188 atoms): 614 s on 16 vCPUs (AMD EPYC).", "r²SCAN+rVV10 relaxation of a slab in our DFT code, 7 runs (80 to 188 atoms): 69 to 876 s each on 16 vCPUs (AMD EPYC, Intel Xeon).", "r²SCAN+rVV10 single point of a slab in our DFT code, 3 runs (188 atoms): 220 to 558 s each on 60 vCPUs (Intel Xeon).", "r²SCAN+rVV10 single point of a slab in our DFT code, 4 runs (80 to 108 atoms): 63 to 100 s each on 16 vCPUs (AMD EPYC)."]}